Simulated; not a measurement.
{"formula": "Zr6CrRu5", "space_group": "Immm", "property": "Mössbauer parameters", "of": {"nucleus": "99Ru"}, "method": {"name": "r²SCAN", "program": "dft", "known_error": "In our tests its isomer shifts missed 11 measured ones by 0.06 mm/s on average, of a range of 1.9."}, "notes": ["The parameters are for atoms at rest. Velocities are for the γ ray of 89.4 keV. The coupling is eQVzz, for the excited level's tabulated quadrupole moment Q of +231 mb (Stone, IAEA, INDC(NDS)-0833, 2021). A site's number counts its element's sites in the structure's order.", "The hyperfine field rests on the calculated magnetic order, leaves out its orbital and dipolar parts, which can be as large, and isn't given as a value. In our tests on two oxides, with parallel spins, it was 0.9 and 2.9 times the measured one.", "The isomer shift is against Ru metal, from the density at the nucleus by a straight line that is fitted to the measured shifts of 11 sites. Four of those are complex ions, which we calculated in salts of our own choice. We haven't compared this nucleus's calculated couplings with measured ones.", "The gradients are those of the magnetic state, whose order, uneven filling of the orbitals or slight distortion can give a site a gradient or an asymmetry that the structure's symmetry forbids.", "The remaining notes are on the crystal's structure and ground state.", "r²SCAN puts the magnetic metals Cr, Fe and Co too low in energy beside many of their compounds, so one that has been made can seem unstable, most of all where that element is among its competing phases.", "r²SCAN can give a metal moments that are too large, or that the real one lacks, and can choose the wrong order."], "caution": "Some of these results are doubtful; see the notes after them.", "values": {"sites": {"Ru1": {"isomer_shift_mm_per_s": -0.03, "quadrupole_coupling_mm_per_s": -0.13, "Vzz_1e21_V_per_m2": -1.7, "asymmetry": 0.01, "Vzz_axis": "along b", "contact_hyperfine_field_T": null}, "Ru2": {"isomer_shift_mm_per_s": -0.02, "quadrupole_coupling_mm_per_s": 0.09, "Vzz_1e21_V_per_m2": 1.1, "asymmetry": 0.19, "Vzz_axis": "along b", "contact_hyperfine_field_T": null}, "Ru3": {"isomer_shift_mm_per_s": -0.04, "quadrupole_coupling_mm_per_s": -0.02, "contact_hyperfine_field_T": null}}, "mean_isomer_shift_mm_per_s": -0.03}, "structure": {"cell": {"a": 4.616, "b": 6.543, "c": 13.852}, "sites": [["Zr", "4g", 0, 0.2535, 0], ["Zr", "8l", 0, 0.2478, 0.332], ["Cr", "2b", 0, 0.5, 0.5], ["Ru", "2c", 0.5, 0.5, 0], ["Ru", "4i", 0, 0, 0.1646], ["Ru", "4j", 0.5, 0, 0.3328]], "relaxed_in": "r²SCAN", "starting_structure": "a calculated one from the Alexandria database"}, "ground_state": {"method": "r²SCAN", "program": "dft", "energy_above_hull_meV_per_atom": 44, "magnetic_order": "ferromagnetic"}, "notes_on_the_results": {"notes": ["At Ru1, a coarser mesh of k-points changes the quadrupole coupling by 0.01 mm/s.", "At Ru1 the calculation gives a contact hyperfine field of −9.0 T, counted as positive along the crystal's net spin moment.", "At Ru2, a coarser mesh of k-points changes the quadrupole coupling by 0.01 mm/s.", "At Ru2 the calculation gives a contact hyperfine field of −9.3 T, counted as positive along the crystal's net spin moment.", "At Ru3, a coarser mesh of k-points changes the quadrupole coupling by 0.01 mm/s.", "So its gradient, in 10²¹ V/m², isn't given as a value: Vzz = −0.29 along a and η = 0.07.", "At Ru3 the calculation gives a contact hyperfine field of −0.7 T, counted as positive along the crystal's net spin moment.", "By Löwdin's projections, Ru1's d orbitals hold 7.42 electrons, and dxy + dx²−y² − (dxz + dyz)/2 − dz² is +0.03, with z along the axis of Vzz; Ru2's d orbitals hold 7.42 electrons, and dxy + dx²−y² − (dxz + dyz)/2 − dz² is −0.01, with z along the axis of Vzz; Ru3's d orbitals hold 7.44 electrons, and dxy + dx²−y² − (dxz + dyz)/2 − dz² is 0.00, with z along the axis of Vzz. These counts move charge from anions to cations, so they compare only between sites with like neighbours, and to about 0.03 electron. A positive imbalance makes Vzz more positive, but uneven p orbitals, which aren't counted, often outweigh it."]}, "run_times": {"this_property": ["r²SCAN single point with electric field gradients, 2 runs (12 atoms, spin-polarised): 44 s (432 k-points) and 92 s (960 k-points) on 16 vCPUs (AMD EPYC).", "r²SCAN single point (12 atoms, 576 k-points, spin-polarised): 85 s on 16 vCPUs (AMD EPYC).", "Together these used 59 vCPU-minutes."]}}